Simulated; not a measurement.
{"formula": "K3PdIn2O6", "space_group": "C2/m", "property": "effective masses", "method": {"name": "r²SCAN without spin–orbit coupling or phonons, as the bare bands' conductivity masses, averaged over each edge's carriers at 300 K", "program": "The DFT code and BoltzTraP2 26.3.1"}, "notes": ["A carrier's mass is the harmonic mean over directions.", "The distance to the next band is the least at one k-point, among the states within 0.1 eV of the edge.", "Spin–orbit coupling on its heavy atoms can change the masses markedly.", "The moments are held in their order, which a real crystal may have lost at 300 K. Another order, even of nearly the same energy, can halve or double a heavy mass.", "Values are capped at 50 mₑ. A heavier mass is only rough, and the interpolation's noise can make it far too light.", "The remaining notes are on the crystal's structure and ground state.", "r²SCAN can choose the wrong magnetic order, or give one to a crystal that really has none."], "caution": "Some of these results are doubtful; see the notes after them.", "structure": {"cell": {"a": 5.82, "b": 9.686, "c": 6.372, "beta": 108.84}, "sites": [["K", "2a", 0, 0, 0], ["K", "4g", 0, 0.3343, 0], ["Pd", "2d", 0, 0.5, 0.5], ["In", "4h", 0, 0.1645, 0.5], ["O", "4i", 0.2179, 0, 0.6988], ["O", "8j", 0.2184, 0.3401, 0.6772]], "relaxed_in": "r²SCAN", "starting_structure": "a calculated one from the Alexandria database"}, "values": {"electron_mass_mₑ": 16, "electron_masses_by_direction_mₑ": {"along a": 8.4, "along b": 14, "normal to the ab plane": "over 50"}, "electron_density_of_states_mass_mₑ": 18, "effective_density_of_conduction_states_at_300_K_per_cm3": 2e+21, "distance_to_the_next_conduction_band_of_its_spin_eV": 0.03, "hole_mass_mₑ": 12, "hole_masses_by_direction_mₑ": {"at 3° from a": 4.8, "at 3° from the normal to the ab plane": 47, "along b": "over 50"}, "hole_density_of_states_mass_mₑ": 11, "effective_density_of_valence_states_at_300_K_per_cm3": 8.8e+20, "distance_to_the_next_valence_band_of_its_spin_eV": 0.78}, "ground_state": {"method": "r²SCAN", "program": "dft", "energy_above_hull_meV_per_atom": 50, "magnetic_order": "antiferromagnetic"}, "notes_on_the_results": {"notes": ["Electrons: 8.44 mₑ along a, 14.5 along b and 320 normal to the ab plane, with a harmonic mean of 15.8. Their density-of-states mass, with all bands and valleys, is 18.5 mₑ. At the edge's own wavevector, the next band of its spin lies 0.22 eV higher. Among the states within 0.1 eV of the edge, that vertical distance falls to about 0.03 eV.", "Holes: 4.76 mₑ at 3° from a, 46.6 at 3° from the normal to the ab plane and 79 along b, with a harmonic mean of 12.3. Their density-of-states mass, with all bands and valleys, is 10.7 mₑ. At the edge's own wavevector, the next band of its spin lies 0.80 eV lower. Among the states within 0.1 eV of the edge, that vertical distance falls to about 0.78 eV.", "The gap of these bands, 1.20 eV, is well under HSE06's, 2.53, so their edges may be other states than the real ones, or have other shapes.", "The magnetic cell is twice as large as the crystal's primitive cell. That folds the bands, so the next band can be the same one, brought from another wavevector.", "The remaining notes are on the crystal's structure and ground state.", "Without a U, the gap in r²SCAN of a compound with moments on an open d shell can be several times too narrow."], "on_the_method": {"known_error": "We have no test on magnets or on bands as narrow as its electrons' and holes', whose masses depend strongly on the functional, and whose real carriers often hop as small polarons."}}, "run_times": {"this_property": ["r²SCAN single point with band energies, 6 runs (24 atoms, 147 k-points, spin-polarised): from 20 s (bands at 8 k-points) to 2.9 min (bands at 320 k-points) on 16 vCPUs (Intel Xeon), summing to 9.6 min.", "BoltzTraP2, band interpolation and Boltzmann transport (24 atoms, 8 bands, 326 irreducible k-points): 6 s on 4 vCPUs (AMD EPYC).", "Together these used 2.6 vCPU-hours."]}}